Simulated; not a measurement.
{"formula": "Ba2TiS4", "space_group": "P2_1/m", "property": "point defect", "of": {"defect": "interstitial H"}, "method": {"name": "DD-RSH-CAM supercell at one k-point, with the atoms held where r²SCAN+rVV10 left them after a search in PBEsol, and corrected for its size", "program": "Our DFT code for the hybrid's energies, with VASP 6.6.1 for the search and the defect's orbitals, our DFT code for the band gap and the permittivities, and pydefect 0.10.1 for the correction", "known_error": "Hydrogen's levels were 0.13 eV from measured ones on average in eight semiconductors, though in wide gaps it came out deep where a shallow state is also seen. Those checks against measurement, and any on this hybrid's levels in the notes, took its energies from VASP, and weren't repeated with our DFT code's, which are used here."}, "notes": ["Charges from +1 to −1 were calculated, in a supercell of 56 atoms whose images lie 11.5 Å apart. There, at one mean-value k-point, away from Γ, VASP relaxed eleven defect structures with PBEsol, and then, with r²SCAN+rVV10, the best at each charge that the defect held. A relaxation stops, often at its first step in the second functional, once it is predicted to gain under 4 meV more in the first or 8 meV in the second, and that gain is counted. One that runs out of steps may have up to 50 meV left. The size correction (after Kumagai and Oba) uses a static permittivity of 9.8 to 15.8 by axis.", "Only its likeliest places were calculated, so a lower one may have been missed. Only the nearest neighbours are listed, so longer bonds may be left out.", "The remaining notes are on the crystal's structure and ground state.", "The gap in r²SCAN+rVV10 is typically 20 to 30% too narrow, by our tests."], "caution": "Some of these results are doubtful; see the notes after them.", "structure": {"cell": {"a": 6.809, "b": 6.763, "c": 8.972, "beta": 109.54}, "sites": [["Ba", "2e", 0.2054, 0.25, 0.0388], ["Ba", "2e", 0.299, 0.25, 0.5794], ["Ti", "2e", 0.791, 0.25, 0.2116], ["S", "2e", 0.5777, 0.25, 0.3582], ["S", "2e", 0.63, 0.25, 0.9462], ["S", "4f", -0.0097, 0.0059, 0.7241]], "relaxed_in": "r²SCAN+rVV10", "starting_structure": "a calculated one from the Alexandria database"}, "values": {"host_band_gap_eV": 4.01, "stable_charges": [1, -1], "further_charges_may_be_stable": true, "transition_levels": [{"charges": "+1/-1", "above_valence_band_eV": 2.54, "below_conduction_band_eV": 1.47}]}, "ground_state": {"method": "r²SCAN+rVV10", "program": "our DFT code", "energy_above_hull_meV_per_atom": 0, "magnetic_order": "none"}, "notes_on_the_results": {"notes": ["VASP then ran DD-RSH-CAM on three of the defect's structures and on the perfect cell, with the atoms held. Those are the states that were stable in r²SCAN or might become so, and the hybrid hasn't tested any other charge. The valence-band top is the perfect cell's highest level, moved by r²SCAN's step from its k-point to the true top, and the gap of 4.0 eV is DD-RSH-CAM's by our DFT code. DD-RSH-CAM's share of exact exchange falls from 100% at short range to 20% at long range, which is the inverse of the crystal's electronic permittivity, and is half way between at 0.4 Å. Where a band edge is made of d levels whose shell isn't full, DD-RSH-CAM's gap can be far too wide: by 1 to 3 eV in the monoxides from MnO to NiO (Liu et al., 2020, J. Phys.: Condens. Matter 32, 015502). In our tests it is 0.7 eV too wide in TiO₂, whose shell is empty, and in LiCoO₂, whose cobalt has no moment, it is 6.5 eV where HSE06 gives 4.2. Our DFT code then ran each of VASP's DD-RSH-CAM supercells again, with its own PAW files, starting from VASP's spins, and sought no other spin. The hybrid's energies and forces, the potentials for its size corrections and the perfect cell's levels are all our DFT code's. VASP's runs give only the shapes and heights of the defect's orbitals, which decide whether a state counts, and the atoms' shares of the spin.", "As the Fermi level rises through the gap, the defect's charge goes from +1 to −1. (+1/−1) lies 2.54 eV above the valence-band top and 1.47 eV below the conduction-band bottom. It takes more than one electron at once, but there the charge 0 lies 0.02 eV higher, so near that a negative U isn't shown.", "Counting from the valence-band top, the study from r²SCAN+rVV10's energies, in HSE06's gap of 3.3 eV, has (+1/−1) at 2.08 eV. That puts (+1/−1) 1.22 eV below HSE06's conduction-band bottom.", "At a charge of +1, it has 1 S at 1.41 Å. At a charge of −1, it has 1 Ti at 1.81 Å and 2 Ba at 2.60 to 2.67 Å.", "At a charge of 0, DD-RSH-CAM leaves a force of 0.9 eV/Å, net of any in the perfect cell, on an atom of a localised state that misses being stable by 0.02 eV, so that state might gain up to some tenths of an eV by relaxing.", "Another form of this crystal is 3 meV per atom lower, so this one may be unstable to a distortion that this supercell can't hold."]}, "run_times": {"this_property": ["Our DFT code, r²SCAN DFPT permittivity and Born charges with their ground state (14 atoms, 40 k-points, further k-points of its own for the field's response): 24 s on 16 vCPUs (AMD EPYC).", "Our DFT code, RPA@r²SCAN dielectric matrix at one q-point with its ground state (14 atoms, 2 k-points, 1,624 empty bands, 150 eV screening cutoff): 98 s on 16 vCPUs (Intel Xeon).", "Our DFT code, DD-RSH-CAM single point (14 atoms, 24 k-points): 2.1 min on 16 vCPUs (Intel Xeon).", "Our DFT code, DD-RSH-CAM's screened stand-in single point with band energies (14 atoms, 24 k-points, bands at 3 k-points): 4.3 min on 16 vCPUs (Intel Xeon).", "Our DFT code, r²SCAN single point, 2 runs (14 atoms): 12 s (24 k-points) and 25 s (96 k-points) on 4 vCPUs (AMD EPYC).", "Our DFT code, r²SCAN single point with band energies, 3 runs (14 atoms, 24 k-points): from 9 s (bands at 50 k-points) to 17 s (bands at 86 k-points) on 16 vCPUs (AMD EPYC), summing to 36 s.", "Our DFT code, r²SCAN single point with band energies (14 atoms, 24 k-points, bands at 10 k-points): 15 s on 4 vCPUs (AMD EPYC).", "Our DFT code, HSE06 single point with band energies (14 atoms, 24 k-points, bands at 3 k-points): 2.7 min on 16 vCPUs (AMD EPYC).", "Our DFT code, r²SCAN single point with band energies (14 atoms, 72 k-points, bands at 4 k-points): 21 s on 4 vCPUs (Intel Xeon).", "Our DFT code, r²SCAN DFPT Γ-point phonons, permittivity and Born charges with their ground state (14 atoms, 40 k-points, further k-points of its own for the field's response): 42 s on 16 vCPUs (AMD EPYC).", "pydefect, finite-size charge corrections, 15 runs: 2 to 4 s each on 4 vCPUs, summing to 37 s.", "Our DFT code, DD-RSH-CAM single point of a supercell, 4 runs (1 k-point): from 7.3 min (57 atoms) to 12 min (56 atoms) on 4 vCPUs (Intel Xeon), summing to 39 min.", "Its runs, timed or not, include those on the perfect crystal, and the semilocal search for the defect's structures."]}}